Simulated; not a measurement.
{"formula": "Si3N4", "space_group": "P31c", "property": "Seebeck coefficient against doping and temperature", "of": {"carriers": "holes"}, "method": {"name": "Boltzmann equation at a constant relaxation time, on HSE06's bands with spin–orbit coupling, as our own script fitted them to its levels and r²SCAN's", "program": "The DFT code and BoltzTraP2 26.3.1", "known_error": "In our only tests with gaps over 1 eV in r²SCAN, on three oxides and TiCoSb, whose gaps reach 2.2 eV, it fell short of all 14 measured coefficients, typically by a third."}, "notes": ["BoltzTraP2 interpolated the bands from 120 k-points that symmetry leaves distinct, and misses further points near the edges by about 1 meV.", "Each mass is that of one parabolic band with as many holes and the same conductivity or Seebeck coefficient.", "While one sign of carrier conducts, the coefficient depends on how the relaxation time changes with energy, and not on its length. The second set of values has scattering in proportion to the density of states, which in doped crystals missed measurements by more, nearly always falling short, and sometimes had the wrong sign.", "The highest power factor is sought among the dopings of 10¹⁷ to 10²¹ per cm³ that give the coefficient the carriers' own sign, and leave the Fermi level within 0.5 eV of the gap.", "Doping only moves the Fermi level in the static crystal's bands, which is crude at 10²¹ per cm³. Phonon drag and polarons are left out, and whether the crystal can be so doped or so heated isn't calculated.", "The remaining notes are on the crystal's structure and ground state.", "The gap in r²SCAN is typically 20 to 30% too narrow, by our tests."], "caution": "Some of these results are doubtful; see the notes after them.", "values": {"net_doping_per_cm3": [1e+18, 1e+19, 1e+20, 1e+21], "seebeck_coefficient_microvolt_per_K": {"300 K": [665, 467, 267, 61], "600 K": [700, 502, 302, 90], "900 K": [718, 519, 319, 109]}, "seebeck_coefficient_with_scattering_by_density_of_states_microvolt_per_K": {"300 K": [688, 489, 292, 89], "600 K": [726, 528, 328, 109], "900 K": [734, 536, 336, 117]}, "seebeck_coefficient_by_axis_microvolt_per_K": {"a": {"300 K": [612, 413, 210, -45], "600 K": [638, 440, 239, 42], "900 K": [721, 524, 330, 226]}, "c": {"300 K": [667, 468, 269, 62], "600 K": [702, 503, 303, 90], "900 K": [718, 519, 319, 107]}}, "conductivity_over_relaxation_time_1e18_per_ohm_m_s": {"300 K": [0.02, 0.2, 2.0, 18], "600 K": [0.018, 0.18, 1.8, 17], "900 K": [0.017, 0.17, 1.7, 15]}, "conductivity_over_relaxation_time_by_axis_1e18_per_ohm_m_s": {"a": {"300 K": [0.00097, 0.0096, 0.09, 0.3], "600 K": [0.00055, 0.0055, 0.051, 0.23], "900 K": [0.00042, 0.0042, 0.04, 0.3]}, "c": {"300 K": [0.058, 0.58, 5.8, 54], "600 K": [0.054, 0.54, 5.4, 50], "900 K": [0.05, 0.5, 5.0, 45]}}, "fermi_level_below_the_valence_band_top_eV": {"300 K": [-0.15, -0.09, -0.03, 0.08], "600 K": [-0.33, -0.22, -0.09, 0.08], "900 K": [-0.53, -0.35, -0.17, 0.07]}, "conductivity_mass_in_electron_masses": {"300 K": [1.4, 1.4, 1.4, 1.5], "600 K": [1.5, 1.5, 1.5, 1.7], "900 K": [1.7, 1.7, 1.7, 1.9]}, "seebeck_mass_in_electron_masses": {"300 K": [3.8, 3.8, 3.6, 2.1], "600 K": [2.5, 2.5, 2.4, 1.6], "900 K": [1.9, 1.9, 1.8, 1.3]}, "highest_power_factor_over_relaxation_time_1e10_W_per_m_K2_s": {"300 K": 17, "600 K": 23, "900 K": 25}, "doping_at_that_power_factor_per_cm3": {"300 K": 3e+20, "600 K": 4e+20, "900 K": 4e+20}, "seebeck_coefficient_at_that_power_factor_microvolt_per_K": {"300 K": 183, "600 K": 189, "900 K": 193}, "gap_of_these_bands_eV": 6.13}, "structure": {"cell": {"a": 7.752, "c": 5.619}, "sites": [["Si", "6c", 0.082, 0.5125, 0], ["Si", "6c", 0.0863, 0.8328, 0.2922], ["N", "2a", 0, 0, 0.2928], ["N", "2b", "1/3", "2/3", 0.9445], ["N", "6c", 0.0034, 0.6852, 0.0386], ["N", "6c", 0.0455, 0.3902, 0.2727]], "relaxed_in": "r²SCAN", "starting_structure": "a calculated one from the Materials Project"}, "ground_state": {"method": "r²SCAN", "program": "dft", "energy_above_hull_meV_per_atom": 0, "magnetic_order": "none"}, "notes_on_the_results": {"notes": ["The bands are r²SCAN's, corrected by a fit to HSE06's own levels at 34 k-points. Near the edges the fit misses a point that is left out of it by about 1 meV, on average.", "The bands have a gap of 6.13 eV, against a gap of 5.34 eV in r²SCAN with spin–orbit coupling.", "Within 0.3 eV of their top, the valence bands have maxima at M (one valley). Valleys with a barrier of under 15 meV between them count as one.", "The values without an axis are for grains of all orientations side by side. It can conduct under 5% as well in the plane of a and b as it does at best, so the coefficient there is of little use."]}, "run_times": {"this_property": ["r²SCAN+SOC single point with band energies, 5 runs (28 atoms, 36 k-points): from 57 s (bands at 26 k-points) to 1.7 min (bands at 73 k-points) on 16 vCPUs (AMD EPYC), summing to 6.1 min.", "Gaussian-process model of a hybrid's correction to the bands, 3 runs: 1 to 2 s each on 4 vCPUs, summing to 4 s.", "HSE06+SOC single point with band energies, 2 runs (28 atoms, 12 k-points, light settings): 14 min (bands at 12 k-points) and 15 min (bands at 18 k-points) on 16 vCPUs.", "BoltzTraP2, band interpolation and Boltzmann transport (28 atoms, 28 bands, 120 irreducible k-points): 7 s on 4 vCPUs (Intel Xeon).", "BoltzTraP2, band interpolation and search for valleys (28 atoms, 28 bands, 120 irreducible k-points): 3 s on 4 vCPUs (Intel Xeon).", "Together these used 9.3 vCPU-hours."]}}